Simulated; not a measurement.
{"formula": "BaPd2Zn3", "space_group": "Cmcm", "property": "electric field gradients and quadrupole couplings", "method": {"name": "r²SCAN", "program": "our DFT code", "known_error": "In our tests on 74 crystals, 83 quadrupole couplings of various elements lay typically 10% from the measured ones, and within 25% four times in five, though small ones can be far off."}, "notes": ["The gradients are for atoms at rest. Vzz is the tensor's principal value of largest size. A coupling is the size of eQVzz/h, for the isotope's tabulated quadrupole moment Q (Stone, IAEA, INDC(NDS)-0833, 2021). A site's number counts its element's sites in the structure's order.", "The gradient at Pd is what is left of large parts that cancel. In our repeats of gradients over 0.3 × 10²¹ V/m² that passed our other checks, our DFT code's and VASP's sizes differed by over a quarter at 3 of 36 sites of Pd and 12 of 55 of Pt."], "caution": "Some of these results are doubtful; see the notes after them.", "structure": {"cell": {"a": 10.49, "b": 8.076, "c": 5.646}, "sites": [["Ba", "4c", 0, 0.1656, 0.25], ["Pd", "8e", 0.3006, 0, 0], ["Zn", "4c", 0, 0.5788, 0.25], ["Zn", "8g", 0.1943, 0.7741, 0.25]], "relaxed_in": "r²SCAN", "starting_structure": "a calculated one from the Open Quantum Materials Database"}, "values": {"sites": {"Ba": {"Vzz_1e21_V_per_m2": -9.73, "asymmetry": 0.36, "isotope": "137Ba", "quadrupole_coupling_size_MHz": 55.5, "highest_NQR_line_MHz": 28.4}, "Pd": {"Vzz_1e21_V_per_m2": -8.64, "asymmetry": 0.21, "isotope": "105Pd", "quadrupole_coupling_size_MHz": 138, "highest_NQR_line_MHz": 41.0}, "Zn1": {"Vzz_1e21_V_per_m2": -6.41, "asymmetry": 0.18, "Vzz_axis": "along a", "isotope": "67Zn", "quadrupole_coupling_size_MHz": 18.9, "highest_NQR_line_MHz": 5.63}, "Zn2": {"Vzz_1e21_V_per_m2": -6.6, "asymmetry": 0.77, "Vzz_axis": "at 35° to its shortest bond (to Pd)", "isotope": "67Zn", "quadrupole_coupling_size_MHz": 19.5, "highest_NQR_line_MHz": 5.35}}}, "ground_state": {"method": "r²SCAN", "program": "our DFT code", "energy_above_hull_meV_per_atom": 0, "magnetic_order": "none"}, "notes_on_the_results": {"notes": ["At Ba and Pd, a coarser mesh of k-points may change the gradient by up to a quarter, or by 0.04 × 10²¹ V/m² where it is small."]}, "run_times": {"this_property": ["Our DFT code, r²SCAN single point with electric field gradients (12 atoms, 768 k-points): 22 s on 16 vCPUs (AMD EPYC).", "Our DFT code, r²SCAN single point with electric field gradients (12 atoms, 360 k-points): 41 s on 4 vCPUs (AMD EPYC).", "Together these used 8.6 vCPU-minutes."]}}